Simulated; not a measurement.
{"formula": "Sc2S3", "space_group": "P-1", "property": "point defect", "of": {"defect": "F on S's site", "site": ["S", "2i", 0.3467, 0.218, 0.3815]}, "method": {"name": "HSE06 supercell at one k-point, with the atoms held where r²SCAN left them after a search in PBEsol, and corrected for its size", "program": "VASP 6.6.1, with our DFT code for the band gap and the permittivities, and pydefect 0.10.1 for the correction"}, "notes": ["Only the nearest neighbours are listed, so longer bonds may be left out.", "A shallow level's depth isn't the hybrid's own, since the model takes its mass and permittivity from the study in r²SCAN.", "The remaining notes are on the crystal's structure and ground state.", "The gap in r²SCAN is typically 20 to 30% too narrow, by our tests."], "caution": "Some of these results are doubtful; see the notes after them.", "values": {"host_band_gap_eV": 2.23, "stable_charges": [1, 0], "transition_levels": [{"charges": "+1/0", "above_valence_band_eV": 2.19, "below_conduction_band_eV": 0.04, "kind": "shallow donor"}]}, "structure": {"cell": {"a": 6.41, "b": 6.409, "c": 12.266, "alpha": 79.98, "beta": 85.02, "gamma": 60.04}, "sites": [["Sc", "1a", 0, 0, 0], ["Sc", "1g", 0, 0.5, 0.5], ["Sc", "2i", 0.3324, 0.3327, 0], ["Sc", "2i", 0.3329, 0.8409, 0.4778], ["Sc", "2i", 0.3349, 0.7474, 0.7531], ["S", "2i", 0.0086, 0.7069, 0.8806], ["S", "2i", 0.0258, 0.1134, 0.6186], ["S", "2i", 0.3214, 0.4858, 0.6185], ["S", "2i", 0.3335, 0.0309, 0.8806], ["S", "2i", 0.343, 0.6171, 0.1213], ["S", "2i", 0.3467, 0.218, 0.3815]], "relaxed_in": "r²SCAN", "starting_structure": "a guess, made by putting other elements into another crystal's structure, and relaxing or resizing it with learned potentials"}, "ground_state": {"method": "r²SCAN", "program": "our DFT code", "energy_above_hull_meV_per_atom": 12, "magnetic_order": "none"}, "notes_on_the_results": {"notes": ["Charges from +1 to −1 were calculated, in a supercell of 60 atoms whose images lie 11.1 Å apart. There, at one mean-value k-point, away from Γ, VASP relaxed twelve defect structures with PBEsol, and then, with r²SCAN, the best at each charge that the defect held. A relaxation stops, often at its first step in the second functional, once it is predicted to gain under 4 meV more in the first or 8 meV in the second, and that gain is counted. One that runs out of steps may have up to 50 meV left. The size correction (after Kumagai and Oba) uses a static permittivity of 19 to 20 by axis. Of three sites it is on the one that is lowest at a charge of +1, by 0.10 and 0.22 eV in PBEsol. Its other charges were started only there, and on another site its levels may differ. Of the six sites that S has, only three were calculated.", "VASP then ran HSE06 on two of the defect's structures and on the perfect cell, with the atoms held. Those are the states that were stable in r²SCAN or might become so, and the hybrid hasn't tested any other charge. The valence-band top is the perfect cell's highest level, moved by r²SCAN's step from its k-point to the true top, and the gap of 2.2 eV is HSE06's by our DFT code.", "As the Fermi level rises through the gap, the defect's charge goes from +1 to 0. (+1/0) is shallow: no deeper state of its electron was found, and a hydrogen-like model with a calculated band mass of 1.1 free-electron masses binds it by roughly 0.039 eV. No negative state was found to be stable in the gap.", "Counting from the valence-band top, the study from r²SCAN's energies, in the same gap, has (+1/0) shallow, about 0.039 eV from the conduction-band bottom by a hydrogen-like model.", "At a charge of +1, it has 3 Sc at 2.20 to 2.37 Å, where S had 4 Sc at 2.54 to 2.64 Å (of which 1 Sc is now 3.41 Å away), and lies 0.7 Å off the site.", "In HSE06 some of the charge is in a band at a charge of 0, so that state is left out.", "At a charge of −1 the extra electrons spread widely from each of the search's usual starting structures that settled in PBEsol, whose conduction band lies too low. So four distorted starting structures were relaxed again at a k-point where that band lies 0.07 eV higher. None gave a settled structure with those electrons localised in the gap. A DX centre isn't ruled out.", "These further numbers aren't settled. A state at a charge of 0 isn't counted, since some of the charge is in a band. If it is counted, then by HSE06's own states, at +1 and 0, (+1/0) lies 0.09 eV below the conduction-band bottom. The energy of so spread an electron depends on the cell. At its one k-point, the perfect crystal's lowest empty level lies 0.14 eV above the conduction-band bottom, and the electron gains up to 0.10 eV by exchange with itself.", "The remaining notes are on the crystal's structure and ground state.", "The crystal lies 12 meV per atom above another structure of this formula, one from the Materials Project in space group Fddd."], "on_the_method": {"known_error": "Twenty donors' levels were 0.13 eV from measured ones on average, but the eight deeper than 0.1 eV were 0.3 off and the worst 1.2."}}, "run_times": {"this_property": ["Our DFT code, r²SCAN single point (20 atoms, 24 k-points): 12 s on 4 vCPUs (AMD EPYC).", "Our DFT code, HSE06 single point with band energies (20 atoms, 30 k-points, bands at 5 k-points): 3.9 min on 32 vCPUs (AMD EPYC).", "Our DFT code, r²SCAN single point with band energies (20 atoms, 60 k-points, bands at 4 k-points): 14 s on 16 vCPUs (AMD EPYC).", "Our DFT code, r²SCAN DFPT Γ-point phonons, permittivity and Born charges with their ground state (20 atoms, 40 k-points, further k-points of its own for the field's response): 1.8 min on 16 vCPUs (AMD EPYC).", "pydefect, finite-size charge corrections, 12 runs: 2 to 3 s each on 4 vCPUs, summing to 29 s.", "Its runs, timed or not, include those on the perfect crystal, and the semilocal search for the defect's structures."]}}